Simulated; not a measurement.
{"formula": "C16H22Cl6F2N2Sn", "space_group": "P-1", "property": "effective masses", "method": {"name": "r²SCAN+rVV10 without spin–orbit coupling or phonons, as the bare bands' conductivity masses, averaged over each edge's carriers at 300 K", "program": "The DFT code and BoltzTraP2 26.3.1"}, "notes": ["A carrier's mass is the harmonic mean over directions.", "The distance to the next band is the least at one k-point, among the states within 0.1 eV of the edge.", "Values are capped at 50 mₑ. A heavier mass is only rough, and the interpolation's noise can make it far too light.", "Coordinates of k are in the reciprocal axes of the conventional cell.", "The remaining notes are on the crystal's structure and ground state.", "In a crystal of molecules, the gap in r²SCAN+rVV10 was typically 35 to 45% narrower than by G₀W₀ in our tests."], "structure": {"cell": {"a": 7.163, "b": 7.92, "c": 10.638, "alpha": 89.31, "beta": 95.04, "gamma": 113.44}, "sites": [["N", "2i", 0.3795, 0.802, 0.1914], ["H", "2i", 0.0446, 0.5883, 0.7043], ["H", "2i", 0.1545, 0.9247, 0.3786], ["H", "2i", 0.2804, 0.5254, 0.2454], ["H", "2i", 0.2362, 0.558, 0.081], ["H", "2i", 0.2407, 0.8137, 0.1857], ["H", "2i", 0.3491, 0.5225, 0.6754], ["H", "2i", 0.3659, 0.1462, 0.6781], ["H", "2i", 0.4881, 0.6009, 0.1484], ["H", "2i", 0.4643, -0.027, 0.6866], ["H", "2i", 0.4416, 0.3408, 0.5028], ["H", "2i", 0.4594, 0.8844, 0.1224], ["Sn", "1a", 0, 0, 0], ["C", "2i", 0.086, 0.7569, 0.5413], ["C", "2i", 0.1353, 0.6439, 0.626], ["C", "2i", 0.1984, 0.8348, 0.441], ["C", "2i", 0.3065, 0.6087, 0.609], ["C", "2i", 0.3433, 0.6072, 0.1647], ["C", "2i", 0.3685, 0.7958, 0.424], ["C", "2i", 0.4226, 0.684, 0.5086], ["C", "2i", 0.4947, 0.879, 0.3167], ["Cl", "2i", 0.105, 0.2617, 0.855], ["Cl", "2i", 0.2162, 0.8694, 0.9073], ["Cl", "2i", 0.2858, 0.1715, 0.1523], ["F", "2i", 0.0787, 0.2059, 0.4423]], "relaxed_in": "r²SCAN+rVV10", "starting_structure": "a measured one from the Crystallography Open Database"}, "values": {"electron_mass_mₑ": 3.7, "electron_masses_by_direction_mₑ": {"at 5° from a": 1.8, "at 6° from the normal to the ac plane": 4.1, "normal to the ab plane": 34}, "electron_density_of_states_mass_mₑ": 3.6, "effective_density_of_conduction_states_at_300_K_per_cm3": 1.7e+20, "conduction_bottom_at": "zone-boundary point k = (0, 0, 0.5)", "distance_to_the_next_conduction_band_eV": 1.36, "hole_mass_mₑ": 10, "hole_masses_by_direction_mₑ": {"at 20° from the normal to the bc plane": 5.2, "at 15° from [1−10]": 13, "at 10° from the normal to the ab plane": "over 50"}, "hole_density_of_states_mass_mₑ": 9.5, "effective_density_of_valence_states_at_300_K_per_cm3": 7.3e+20, "valence_top_at": "near k = (−0.05, 0.27, 0.3)", "distance_to_the_next_valence_band_eV": 0.06}, "ground_state": {"method": "r²SCAN+rVV10", "program": "dft", "energy_above_hull_meV_per_atom": 136, "magnetic_order": "none"}, "notes_on_the_results": {"notes": ["Holes, whose edge lies at a point near k = (−0.05, 0.27, 0.3): 5.21 mₑ at 20° from the normal to the bc plane, 12.8 at 15° from [1−10] and 52 at 10° from the normal to the ab plane, with a harmonic mean of 10.4. Their density-of-states mass, with all bands and valleys, is 9.49 mₑ. At the edge's own wavevector, the next band lies 0.26 eV lower. Among the states within 0.1 eV of the edge, that vertical distance falls to about 0.06 eV.", "The remaining notes are on the crystal's structure and ground state.", "Its volume ends 6% smaller than in the measured structure from which it began. The calculation leaves out thermal and zero-point expansion."], "on_the_method": {"known_error": "We have no test on crystals of molecules or on bands as narrow as its electrons' and holes', whose masses depend strongly on the functional, and whose real carriers often hop as small polarons."}}, "run_times": {"this_property": ["r²SCAN+rVV10 single point with band energies, 6 runs (49 atoms, 18 k-points): from 9 s (bands at 1 k-point) to 83 s (bands at 320 k-points) on 16 vCPUs (Intel Xeon), summing to 3.5 min.", "BoltzTraP2, band interpolation and Boltzmann transport (49 atoms, 4 bands, 377 irreducible k-points): 3 s on 4 vCPUs (AMD EPYC).", "Together these used 57 vCPU-minutes."]}}